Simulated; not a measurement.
{"formula": "Y2CoRuO6", "space_group": "P2_1/c", "property": "surface energy and band edges", "of": {"face": "(1 1 -3)", "termination": "O, with 3 O at 0.53 Å beneath it as cut"}, "method": {"name": "r²SCAN+U (U = 2.3 eV on Co) on a slab", "program": "dft"}, "notes": ["The cut isn't flat, but goes round some atoms.", "The cut breaks 14.2 Y–O (2.25 to 2.69 Å), 7.1 Co–O (2.07 to 2.09 Å) and 2.4 Ru–O (1.95 Å) bonds per nm², for the two new faces together.", "In the slab, the orbitals that have a U started from the crystal's own filling. The free atoms were slightly shaken. The outer ions' other fillings weren't searched, and one may lie lower.", "The slab is bare and stoichiometric. A learned potential (PET-OMat) chose its cut and starting positions, from which r²SCAN+U relaxed it.", "The remaining notes are on the crystal's structure and ground state.", "r²SCAN+U can choose the wrong magnetic order, or give one to a crystal that really has none."], "caution": "Some of these results are doubtful; see the notes after them.", "structure": {"cell": {"a": 5.257, "b": 5.765, "c": 9.191, "beta": 124.85}, "sites": [["Y", "4e", 0.2187, 0.0792, 0.7481], ["Co", "2a", 0, 0, 0], ["Ru", "2d", 0.5, 0, 0.5], ["O", "4e", 0.1284, 0.1896, 0.4423], ["O", "4e", 0.2594, 0.6954, 0.438], ["O", "4e", 0.3815, 0.0452, 0.2587]], "relaxed_in": "r²SCAN+U (U = 2.3 eV on Co)", "starting_structure": "a guess, made by putting other elements into another crystal's structure, and relaxing or resizing it with learned potentials", "slab": {"atoms": 80, "thickness_A": 10.8, "surface_cell": {"a": 7.8, "b": 10.86, "gamma": 86.2}}}, "values": {"surface_energy_J_per_m2": null, "ionisation_energy_eV": null, "electron_affinity_eV": null}, "ground_state": {"method": "r²SCAN+U", "program": "dft", "energy_above_hull_meV_per_atom": 9, "magnetic_order": "antiferromagnetic"}, "notes_on_the_results": {"notes": ["Those differ slightly, which adds to the error of any difference between the runs, and can by itself fail a check.", "The slab, or the cell that it's set against, may not have kept the crystal's state of spins and orbitals. So its figures are unreliable, and none is given as a value.", "The remaining notes are on the crystal's structure and ground state.", "The crystal has moments on Ru, which has no U, and in our tests on such compounds the gap in r²SCAN+U was typically a third of HSE06's.", "The ground state leaves out spin–orbit coupling, which is strong on Ru, and can change or remove the moments, and with them the order and any gap."], "on_the_method": {"known_error": "None applies, since it gives no value."}}, "run_times": {"this_property": ["The learned potential PET-OMat, first guess at the structure, which DFT may not use (20 atoms): 9 s on 4 vCPUs (Intel Xeon).", "The learned potential PET-OMat, screening and relaxations of candidate slabs, 4 runs: from 82 s (at most 96 atoms, 1 face) to 6.3 min (at most 96 atoms, 14 faces) on 16 vCPUs, summing to 16 min.", "r²SCAN+U relaxation in a fixed cell, with its SCF unconverged (80 atoms, 9 k-points, spin-polarised, cell with vacuum): 16 min on 16 vCPUs (AMD EPYC).", "r²SCAN+U relaxation in a fixed cell (80 atoms, 9 k-points, spin-polarised, cell with vacuum, 10 steps): 1.9 h on 32 vCPUs (AMD EPYC).", "r²SCAN+U single point, 16 runs (spin-polarised): from 17 s (20 atoms, 144 k-points) to 19 min (60 atoms, 110 k-points, cell with vacuum) on 16 vCPUs, summing to 42 min.", "r²SCAN+U relaxation in a fixed cell, 9 runs (spin-polarised): from 46 s (20 atoms, 144 k-points, 5 steps) to 8.1 min (40 atoms, 15 k-points, cell with vacuum, 12 steps) on 16 vCPUs, summing to 33 min.", "r²SCAN+U single point with band energies, 5 runs (spin-polarised): from 12 s (20 atoms, 36 k-points, bands at 1 k-point) to 6.2 min (60 atoms, 24 k-points, bands at 29 k-points, cell with vacuum) on 16 vCPUs, summing to 14 min.", "HSE06 single point with band energies (20 atoms, 36 k-points, bands at 5 k-points, spin-polarised): 58 s on 16 vCPUs (AMD EPYC).", "HSE06 single point, with its SCF unconverged, 3 runs (40 atoms, 12 k-points, spin-polarised, cell with vacuum): 3.7 to 7.8 min each on 16 vCPUs, summing to 18 min.", "HSE06 single point, 3 runs (40 atoms, 12 k-points, spin-polarised, cell with vacuum): 89 min to 6.4 h each on 16 vCPUs (AMD EPYC), summing to 9.4 h.", "Together these used 249 vCPU-hours.", "These runs were for 4 cuts of its faces together."]}}